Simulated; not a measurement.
{"series": "Scattering at the faces of Ru (hcp), with one adsorbed O in the cell", "what_changes": "the face", "about": "These values are gathered from the members' own records, and the series may have further members that aren't given here. A pair of members is compared in the methods that have both. The methods disagree on it if two put it in opposite orders, each by more than any stated margin, and it's otherwise too close to tell if one is within that margin. Signs are counted likewise. A percentage is null where the mean size is within the margin. Agreement between methods doesn't show that they're right.", "quantities": [{"quantity": "the defect's cross-section, in Å²", "methods_and_checks": ["Plane-wave PAW DFT in the DFT code gave the probabilities with which the face reflects each Bloch state at the Fermi level of a half-infinite crystal into each other one. Boltzmann's equation then gave what that costs a current along the face, with the crystal's own band velocities and one mean free path for all states. Nothing is fitted. Structures were relaxed in r²SCAN (with rVV10 under a sheet), in cells about 1 nm wide, but for steps and ordered layers. A learned potential first relaxed any defects and roughness, and annealed or melted any cover that was laid at random, which may have ordered. All methods share those structures. Faces and their endings were chosen by their geometry, and not by their energies. drift_lost is 0 for a face that keeps every electron's velocity along it, and 1 for a diffuse one, and it passes 1 where electrons are turned back. One minus it is the specularity that gives a thick film the same resistivity under Fuchs' boundary condition on this crystal's own Fermi surface. That isn't the one that the free-electron formula would fit, nor the share that keeps its wavevector. The added resistivity times the thickness is for one such face on a film that is much thicker than the mean free path, and doesn't depend on that path. Both are means over the current's directions in the face, unless one is named. A point defect's cross-section is the rise in drift_lost over the flat bare face's, times the area for each defect. The atoms are frozen. Left out are roughness on scales beyond the cell, any conduction by surface states or by a covering layer itself, collisions while an electron lingers at the face, and a thin film's own quantised bands. This method missed its lab check. The main method differed from 14 measured rises in resistivity of thin single-crystal films, of 6 elemental metals, by a factor of 1.8 on average (all too low), with a guessed roughness or cover and the other face diffuse. In the one magnet it was over fourfold too low. It differed from 12 measured effects of covering or roughening a face by a factor of 2.0 on average, and on differences between one metal's covers did hardly better than predicting none. Nearly all of those measurements are from one laboratory. No compound has a firm check. Earlier calculations of scattering at faces missed too. For adsorbates in eight small cells, a cutoff of 570 eV, a thicker slab and a denser self-consistent mesh each moved drift_lost by at most 1.5%, four times the summed k-points by at most 3% (but one bare face's by 7%), and a deeper and finer relaxation by at most 6%. Cells 1.5 times as wide moved it by at most 3% for four rough faces and by +13% for an oxidised one, and raised four lone adsorbates' cross-sections by 0 to 23%. A smearing of 0.2 eV can itself change a face's reflections. Quantum wave packets, in tight-binding models fitted to DFT, were run on wide unrelaxed films 4 to 10 nm thick, with a lifetime of 15 fs. Their rise over the bulk's resistivity was the following multiple of this model's for the same finite film: 1.07 to 1.4 for rough Cu(111) and Cu(100), 1.4 to 1.6 for rough Rh(111), 1.6 to 2.4 for rough Mo(100), 0.8 to 0.9 for flat Cu(111), 1.2 to 1.3 for flat Rh(111), and 1.6 to 1.9 for flat Mo(100). On flat Cu(100) they gave a rise of 2 to 4%, where this model gives under 0.5%."], "members": [{"member": "Ru(0001)", "note": "It has one in each 101 Å².", "r²SCAN": 40.0, "PBEsol": 39.9, "LAK": 39.9}, {"member": "Ru(10-10), ending in Ru that lies 0.78 Å above the next layer", "note": "It has one in each 92 Å².", "r²SCAN": 19.3, "PBEsol": 19.4, "LAK": 19.6}, {"member": "Ru(10-11), ending in Ru that lies 0.34 Å above the next layer", "note": "It has one in each 105 Å².", "r²SCAN": 14.5, "PBEsol": 14.9, "LAK": 14.7}, {"member": "Ru(11-20)", "note": "It has one in each 80 Å².", "r²SCAN": 7.7, "PBEsol": 7.8, "LAK": 7.2}], "agreement": {"margin": 1.5, "all methods": {"on_each_member's_sign": {"agree": 4, "disagree": 0}, "on_each_pair's_order": {"agree": 6, "disagree": 0}}, "PBEsol against r²SCAN": {"on_each_member's_sign": {"agree": 4, "disagree": 0}, "on_each_pair's_order": {"agree": 6, "disagree": 0}, "mean_difference": 0.125, "mean_absolute_difference_as_percent_of_the_mean_size": 0.9, "mean_absolute_difference_in_changes_between_members_as_percent_of_their_mean_size": 1.5}, "LAK against r²SCAN": {"on_each_member's_sign": {"agree": 4, "disagree": 0}, "on_each_pair's_order": {"agree": 6, "disagree": 0}, "mean_difference": -0.025, "mean_absolute_difference_as_percent_of_the_mean_size": 1.3, "mean_absolute_difference_in_changes_between_members_as_percent_of_their_mean_size": 2.7}}}, {"quantity": "the rise in resistivity times thickness for one defect on each nm², in µΩ cm nm", "methods_and_checks": ["Plane-wave PAW DFT in the DFT code gave the probabilities with which the face reflects each Bloch state at the Fermi level of a half-infinite crystal into each other one. Boltzmann's equation then gave what that costs a current along the face, with the crystal's own band velocities and one mean free path for all states. Nothing is fitted. Structures were relaxed in r²SCAN (with rVV10 under a sheet), in cells about 1 nm wide, but for steps and ordered layers. A learned potential first relaxed any defects and roughness, and annealed or melted any cover that was laid at random, which may have ordered. All methods share those structures. Faces and their endings were chosen by their geometry, and not by their energies. drift_lost is 0 for a face that keeps every electron's velocity along it, and 1 for a diffuse one, and it passes 1 where electrons are turned back. One minus it is the specularity that gives a thick film the same resistivity under Fuchs' boundary condition on this crystal's own Fermi surface. That isn't the one that the free-electron formula would fit, nor the share that keeps its wavevector. The added resistivity times the thickness is for one such face on a film that is much thicker than the mean free path, and doesn't depend on that path. Both are means over the current's directions in the face, unless one is named. A point defect's cross-section is the rise in drift_lost over the flat bare face's, times the area for each defect. The atoms are frozen. Left out are roughness on scales beyond the cell, any conduction by surface states or by a covering layer itself, collisions while an electron lingers at the face, and a thin film's own quantised bands. This method missed its lab check. The main method differed from 14 measured rises in resistivity of thin single-crystal films, of 6 elemental metals, by a factor of 1.8 on average (all too low), with a guessed roughness or cover and the other face diffuse. In the one magnet it was over fourfold too low. It differed from 12 measured effects of covering or roughening a face by a factor of 2.0 on average, and on differences between one metal's covers did hardly better than predicting none. Nearly all of those measurements are from one laboratory. No compound has a firm check. Earlier calculations of scattering at faces missed too. For adsorbates in eight small cells, a cutoff of 570 eV, a thicker slab and a denser self-consistent mesh each moved drift_lost by at most 1.5%, four times the summed k-points by at most 3% (but one bare face's by 7%), and a deeper and finer relaxation by at most 6%. Cells 1.5 times as wide moved it by at most 3% for four rough faces and by +13% for an oxidised one, and raised four lone adsorbates' cross-sections by 0 to 23%. A smearing of 0.2 eV can itself change a face's reflections. Quantum wave packets, in tight-binding models fitted to DFT, were run on wide unrelaxed films 4 to 10 nm thick, with a lifetime of 15 fs. Their rise over the bulk's resistivity was the following multiple of this model's for the same finite film: 1.07 to 1.4 for rough Cu(111) and Cu(100), 1.4 to 1.6 for rough Rh(111), 1.6 to 2.4 for rough Mo(100), 0.8 to 0.9 for flat Cu(111), 1.2 to 1.3 for flat Rh(111), and 1.6 to 1.9 for flat Mo(100). On flat Cu(100) they gave a rise of 2 to 4%, where this model gives under 0.5%."], "members": [{"member": "Ru(0001)", "note": "It has one in each 101 Å².", "r²SCAN": 2.86, "PBEsol": 2.87, "LAK": 2.86}, {"member": "Ru(10-10), ending in Ru that lies 0.78 Å above the next layer", "note": "It has one in each 92 Å².", "r²SCAN": 1.31, "PBEsol": 1.32, "LAK": 1.32}, {"member": "Ru(10-11), ending in Ru that lies 0.34 Å above the next layer", "note": "It has one in each 105 Å².", "r²SCAN": 1.31, "PBEsol": 1.35, "LAK": 1.32}, {"member": "Ru(11-20)", "note": "It has one in each 80 Å².", "r²SCAN": 0.59, "PBEsol": 0.6, "LAK": 0.55}], "agreement": {"margin": 0.2, "all methods": {"on_each_member's_sign": {"agree": 4, "disagree": 0}, "on_each_pair's_order": {"agree": 5, "disagree": 0, "too_close_to_tell": 1}}, "PBEsol against r²SCAN": {"on_each_member's_sign": {"agree": 4, "disagree": 0}, "on_each_pair's_order": {"agree": 5, "disagree": 0, "too_close_to_tell": 1}, "mean_difference": 0.0175, "mean_absolute_difference_as_percent_of_the_mean_size": 1.2, "mean_absolute_difference_in_changes_between_members_as_percent_of_their_mean_size": 1.3}, "LAK against r²SCAN": {"on_each_member's_sign": {"agree": 4, "disagree": 0}, "on_each_pair's_order": {"agree": 5, "disagree": 0, "too_close_to_tell": 1}, "mean_difference": -0.005, "mean_absolute_difference_as_percent_of_the_mean_size": 1.0, "mean_absolute_difference_in_changes_between_members_as_percent_of_their_mean_size": 2.3}}}]}